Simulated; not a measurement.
{"material": "V on BeTe(001)", "family": "semiconductors under one contact", "design": {"semiconductor": "BeTe", "face": "(001)", "contact": "V"}, "name": "V on BeTe(001)", "semiconductor": "BeTe", "semiconductor_face": "(001)", "contact": "V", "contact_structure": "bcc", "contact_space_group": "Im-3m", "spin": "none, so any magnetic order is left out", "terminating_element": null, "segregated_element": null, "method": "Periodic cells of alternating semiconductor and contact, each with two interfaces and its own orientation of the contact, which takes the strain. The learned potential PET-MAD chose each cell's endings and arrangement. Our DFT code then relaxed all but the semiconductor's middle in r²SCAN (PAW, 480 eV). A barrier joins r²SCAN's Fermi level to the bulk's HSE06 band edges through the electrostatic potential in that middle, with spin–orbit coupling in the valence edge. It and the interface energy are means of the cell's two interfaces. The interface energy is against the bulk semiconductor and the strained contact, whose strain energy is the learned potential's, at the chemical potentials given, which are in the middle of any range that is left free, and against the pure element for any added atoms. That with no reservoir has each cell at the potentials that favour it least, of those that the two crystals allow. A relaxation has settled once its forces are under 0.12 eV/Å and the next step promises under 0.03 eV, or once they are under 0.35 eV/Å and two steps have gained under 0.03 eV.", "check_against_measurements": {"summary": "The calculated electron barriers were compared with 84 published values, for cleanly laid metals and a few silicides on 16 semiconductors, and their difference between two semiconductors under one contact was 0.42 eV off (root mean square), or 0.38 eV without two partly finished cases. Diamond, SiC, GaN and ZnO were then set aside, as their barriers had been 0.6 to 1.2 eV off in separate checks of changing the contact, and on the other eleven it was 0.30 eV off, against 0.58 eV for predicting none, with barriers that were 0.16 eV too low on average, and nearly 0.4 eV on ZnS, ZnTe and CdTe. The difference between two contacts on one III–V crystal was worse than predicting none, and so was that between two nitrides or other such compounds on Si or Ge. On Ge, counting a later comparison, six of the seven contacts that were calculated under 0.35 eV measure 0.49 to 0.60. The ordered alloys, InAs, GaSb, AlSb, AlP, BP, BAs, BeTe, CdSe, the polar faces of CdS, compound contacts on any of these but Si and Ge, hole barriers, interface energies and the effect of changing the face are unchecked.", "properties": {"electron barrier": {"bar": "missed, with an error in a change of 0.42 eV, against a bar of 0.40 and 1.50 for predicting no change, once two partly finished cases are counted", "least_change_taken_as_resolved": "0.45 eV"}}, "failed": {"a barrier's change between two contacts on one III–V crystal": "an error in a change of 0.22 eV, against a bar of 0.40 and 0.17 for predicting no change", "a barrier's change between two nitrides or other such compounds on Si or Ge": "an error in a change of 0.36 eV, against a bar of 0.40 and 0.26 for predicting no change"}}, "notes": ["every interface is clean and at 0 K; the search lets the outer 3 to 4 Å of each crystal mix, which for a reactive metal can take up most or all of the contact, as that may be only 11 Å thick", "the search is short and can miss the lowest arrangement, and the barriers have no image lowering or band bending", "the k-mesh is shifted to leave out the zone's centre, so states at a band's very edge aren't sampled; a negative barrier means that the Fermi level lies in the band, and its size is rough", "VASP supplied the band edges' small steps from the k-mesh to the true extrema, and the spin–orbit shift"], "caution": "Some of these results are doubtful; see the notes after them.", "electron_barrier_eV": 2.11, "hole_barrier_eV": 0.3, "hse06_band_gap_eV": 2.41, "interface_energy_J_per_m2": 1.01, "interface_energy_with_no_reservoir_J_per_m2": 1.38, "values_are": "means over the cells", "cells_without_a_result": 0, "barrier_standard_error_eV": 0.14, "barrier_standard_error_is": "from the difference between a cell's two interfaces", "chemical_potentials_against_the_elements_eV": {"Be": -0.47, "Te": -0.47, "V": 0.0}, "cells": [{"contact_face": "(100)", "contact_strains_percent": [0.0, 0.0], "area_angstrom2": 80.1, "formula": "Be39Te47V78", "electron_barrier_eV": 2.42, "hole_barrier_eV": -0.01, "interface_energy_J_per_m2": 1.0, "k_mesh": [4, 4, 1], "largest_force_eV_per_angstrom": 0.074, "relaxation_settled": true, "thickest_mixed_layer_angstrom": 0.4, "contact_atoms": 78, "contact_atoms_over_3.6_angstrom_from_the_semiconductors": 48, "structure_from_the_learned_potential": {"lattice_angstrom": [[4.002, 8.005, 0.0], [-8.005, 4.002, 0.0], [1.441, 2.335, 38.878]], "species": ["V", "V", "V", "V", "V", "V", "V", "V", "V", "V", "V", "V", "V", "V", "V", "V", "V", "V", "Be", "V", "V", "V", "V", "V", "V", "V", "V", "Be", "Te", "Te", "Te", "Te", "Te", "Te", "Be", "Be", "Be", "Te", "Te", "Te", "Te", "Te", "Be", "Be", "Be", "Be", "Be", "Te", "Te", "Te", "Te", "Te", "Be", "Be", "Be", "Be", "Be", "Te", "Te", "Te", "Te", "Te", "Be", "Be", "Be", "Be", "Be", "Te", "Te", "Te", "Te", "Te", "Be", "Be", "Be", "Be", "Be", "Te", "Te", "Te", "Te", "Te", "Be", "Be", "Be", "Be", "Be", "Te", "Te", "Te", "Te", "Te", "Be", "Be", "Be", "Be", "Be", "Te", "Te", "Te", "Te", "Te", "Be", "Be", "Be", "Te", "Te", "Te", "Te", "Te", "Te", "V", "V", "V", "V", "V", "V", "V", "Be", "V", "V", "V", "V", "V", "V", "V", "V", "V", "V", "V", "V", "V", "V", "V", "V", "V", "V", "V", "V", "V", "V", "V", "V", "V", "V", "V", "V", "V", "V", "V", "V", "V", "V", "V", "V", "V", "V", "V", "V", "V", "V", "V", "V", "V"], "cartesian_positions_angstrom": [[-1.483, 7.716, -16.631], [-4.146, 2.369, -16.567], [-2.829, 5.001, -16.549], [-5.577, 6.299, -16.505], [1.182, 6.348, -16.496], [-1.436, 1.01, -16.5], [-0.171, 3.647, -16.481], [-4.189, 9.025, -16.481], [-6.861, 3.657, -16.48], [-3.492, 7.002, -15.19], [0.541, 8.375, -15.143], [-0.872, 5.699, -15.101], [-4.83, 4.359, -15.022], [-2.202, 9.669, -15.052], [1.802, 4.341, -14.974], [-2.133, 3.072, -14.994], [3.156, 6.952, -14.941], [0.488, 1.658, -14.928], [-1.496, 7.686, -13.951], [-4.157, 2.274, -13.802], [0.855, 6.543, -13.63], [-5.398, 6.356, -13.607], [-1.508, 0.967, -13.544], [-2.874, 5.37, -13.524], [-6.8, 3.536, -13.514], [-0.219, 3.817, -13.456], [-3.982, 8.614, -13.427], [1.805, 4.543, -12.515], [-2.439, 3.102, -12.077], [-1.81, 9.395, -12.06], [3.044, 6.732, -11.983], [0.668, 1.715, -11.924], [-3.943, 6.542, -11.257], [-0.075, 5.692, -11.224], [-5.779, 5.997, -9.664], [1.759, 6.014, -9.596], [-2.029, 6.023, -9.517], [-5.984, 3.919, -8.615], [1.979, 8.099, -8.566], [-2.034, 3.916, -8.493], [-1.957, 8.117, -8.478], [-5.99, 7.996, -8.375], [-7.997, 4.004, -7.19], [-4.037, 4.006, -7.114], [0.03, 8.007, -7.083], [-0.085, 4.009, -7.031], [-3.902, 7.998, -7.023], [-0.001, 10.015, -5.65], [-4.002, 5.988, -5.641], [-3.993, 10.031, -5.666], [-0.004, 1.976, -5.668], [0.001, 6.013, -5.638], [2.001, 6.004, -4.245], [-2.001, 2.001, -4.245], [-2.001, 6.004, -4.245], [-2.001, 10.006, -4.245], [-6.004, 6.004, -4.245], [2.001, 8.005, -2.83], [-2.001, 4.002, -2.83], [-2.001, 8.005, -2.83], [-6.004, 4.002, -2.83], [-6.004, 8.005, -2.83], [-4.002, 8.005, -1.415], [0.0, 0.0, -1.415], [0.0, 4.002, -1.415], [0.0, 8.005, -1.415], [-4.002, 4.002, -1.415], [-4.002, 10.006, 0.0], [0.0, 2.001, 0.0], [0.0, 6.004, 0.0], [0.0, 10.006, 0.0], [-4.002, 6.004, 0.0], [-2.001, 6.004, 1.415], [-2.001, 10.006, 1.415], [-6.004, 6.004, 1.415], [2.001, 6.004, 1.415], [-2.001, 2.001, 1.415], [-2.001, 8.005, 2.83], [-6.004, 4.002, 2.83], [-6.004, 8.005, 2.83], [2.001, 8.005, 2.83], [-2.001, 4.002, 2.83], [0.0, 4.002, 4.245], [0.0, 8.005, 4.245], [-4.002, 4.002, 4.245], [-4.002, 8.005, 4.245], [4.002, 8.005, 4.245], [-0.022, 6.007, 5.665], [0.001, 10.004, 5.64], [-3.986, 5.997, 5.664], [-3.998, 10.004, 5.639], [-0.008, 2.001, 5.641], [2.001, 6.096, 7.048], [-6.01, 5.907, 7.048], [-2.003, 9.983, 7.086], [-2.005, 2.021, 7.093], [-2.006, 5.998, 7.18], [1.992, 4.001, 8.415], [-5.885, 3.954, 8.485], [1.888, 8.041, 8.494], [-1.917, 8.031, 8.564], [-2.099, 3.968, 8.57], [0.006, 0.016, 9.506], [-3.982, 8.205, 9.637], [-0.043, 3.825, 9.665], [0.494, 1.864, 11.182], [-4.416, 10.134, 11.201], [-3.618, 6.709, 11.771], [-0.305, 5.3, 11.732], [-4.529, 3.433, 12.27], [0.673, 8.569, 12.214], [-0.915, 0.716, 13.242], [-5.659, 5.82, 13.294], [1.685, 6.146, 13.278], [-1.396, 7.218, 13.265], [-3.002, 11.181, 13.299], [-4.001, 8.7, 13.493], [-0.137, 3.251, 13.464], [-2.753, 4.723, 13.575], [-2.201, 2.534, 14.565], [-0.684, 5.356, 14.703], [-3.441, 6.666, 14.772], [-1.938, 9.35, 14.714], [1.933, 3.982, 14.794], [0.692, 7.937, 14.835], [-4.792, 4.001, 14.87], [-7.392, 5.323, 14.982], [-4.676, 10.651, 15.008], [-2.741, 4.642, 16.183], [-1.385, 7.306, 16.209], [-0.116, 3.394, 16.266], [-5.413, 6.009, 16.314], [2.596, 8.707, 16.313], [1.302, 5.976, 16.32], [-4.027, 8.598, 16.346], [-0.032, 9.976, 16.326], [-2.701, 11.251, 16.353], [0.627, 7.97, 17.81], [-4.714, 10.661, 17.893], [-2.042, 9.3, 17.826], [-0.741, 5.342, 17.771], [-6.072, 7.99, 17.838], [-3.387, 6.633, 17.797], [-2.066, 2.667, 17.781], [-7.407, 5.323, 17.877], [-4.73, 4.003, 17.807], [-1.385, 7.326, 19.283], [1.276, 5.991, 19.35], [-4.063, 8.643, 19.345], [-2.725, 4.663, 19.288], [-0.063, 3.342, 19.313], [-5.402, 5.992, 19.353], [-0.049, 10.0, 19.282], [2.608, 8.673, 19.353], [-2.722, 11.321, 19.358], [-3.397, 6.67, 20.808], [-0.71, 5.342, 20.812], [-6.077, 7.987, 20.86], [-4.738, 4.004, 20.803], [-2.041, 2.678, 20.793], [-7.399, 5.331, 20.848], [-2.063, 9.334, 20.802], [0.613, 8.007, 20.798], [-4.73, 10.662, 20.861]]}, "structure_relaxed_in_r2scan": {"lattice_angstrom": [[4.002, 8.005, 0.0], [-8.005, 4.002, 0.0], [1.464, 2.249, 38.764]], "species": ["V", "V", "V", "V", "V", "V", "V", "V", "V", "V", "V", "V", "V", "V", "V", "V", "V", "V", "Be", "V", "V", "V", "V", "V", "V", "V", "V", "Be", "Te", "Te", "Te", "Te", "Te", "Te", "Be", "Be", "Be", "Te", "Te", "Te", "Te", "Te", "Be", "Be", "Be", "Be", "Be", "Te", "Te", "Te", "Te", "Te", "Be", "Be", "Be", "Be", "Be", "Te", "Te", "Te", "Te", "Te", "Be", "Be", "Be", "Be", "Be", "Te", "Te", "Te", "Te", "Te", "Be", "Be", "Be", "Be", "Be", "Te", "Te", "Te", "Te", "Te", "Be", "Be", "Be", "Be", "Be", "Te", "Te", "Te", "Te", "Te", "Be", "Be", "Be", "Be", "Be", "Te", "Te", "Te", "Te", "Te", "Be", "Be", "Be", "Te", "Te", "Te", "Te", "Te", "Te", "V", "V", "V", "V", "V", "V", "V", "Be", "V", "V", "V", "V", "V", "V", "V", "V", "V", "V", "V", "V", "V", "V", "V", "V", "V", "V", "V", "V", "V", "V", "V", "V", "V", "V", "V", "V", "V", "V", "V", "V", "V", "V", "V", "V", "V", "V", "V", "V", "V", "V", "V", "V", "V"], "cartesian_positions_angstrom": [[-1.49, 7.715, -16.608], [-4.144, 2.372, -16.557], [-2.84, 4.992, -16.527], [-5.589, 6.326, -16.491], [1.19, 6.337, -16.475], [-1.433, 1.011, -16.517], [-0.165, 3.644, -16.452], [-4.213, 9.039, -16.464], [-6.865, 3.684, -16.486], [-3.502, 7.015, -15.157], [0.548, 8.352, -15.132], [-0.865, 5.694, -15.082], [-4.828, 4.331, -15.042], [-2.186, 9.665, -15.054], [1.793, 4.353, -14.934], [-2.14, 3.056, -15.008], [3.169, 6.974, -14.953], [0.498, 1.663, -14.968], [-1.475, 7.678, -13.881], [-4.132, 2.235, -13.796], [0.884, 6.468, -13.604], [-5.335, 6.309, -13.658], [-1.517, 0.98, -13.654], [-2.901, 5.323, -13.506], [-6.744, 3.539, -13.608], [-0.232, 3.826, -13.51], [-3.998, 8.671, -13.451], [1.821, 4.396, -12.448], [-2.431, 3.084, -12.051], [-1.822, 9.401, -12.056], [3.046, 6.815, -12.045], [0.704, 1.724, -11.989], [-3.981, 6.585, -11.283], [-0.041, 5.688, -11.183], [-5.744, 6.008, -9.626], [1.681, 5.993, -9.475], [-1.978, 6.024, -9.533], [-5.988, 3.929, -8.612], [1.987, 8.1, -8.556], [-2.05, 3.926, -8.5], [-1.958, 8.111, -8.492], [-5.99, 7.978, -8.333], [-7.997, 4.005, -7.164], [-4.045, 4.005, -7.102], [0.03, 8.01, -7.077], [-0.099, 4.003, -7.014], [-3.891, 7.996, -7.004], [-0.003, 10.013, -5.658], [-3.999, 5.985, -5.642], [-3.989, 10.031, -5.667], [-0.012, 1.977, -5.666], [-0.004, 6.015, -5.644], [2.001, 6.004, -4.245], [-2.001, 2.001, -4.245], [-2.001, 6.004, -4.245], [-2.001, 10.006, -4.245], [-6.004, 6.004, -4.245], [2.001, 8.005, -2.83], [-2.001, 4.002, -2.83], [-2.001, 8.005, -2.83], [-6.004, 4.002, -2.83], [-6.004, 8.005, -2.83], [-4.002, 8.005, -1.415], [0.0, 0.0, -1.415], [0.0, 4.002, -1.415], [0.0, 8.005, -1.415], [-4.002, 4.002, -1.415], [-4.002, 10.006, 0.0], [0.0, 2.001, 0.0], [0.0, 6.004, 0.0], [0.0, 10.006, 0.0], [-4.002, 6.004, 0.0], [-2.001, 6.004, 1.415], [-2.001, 10.006, 1.415], [-6.004, 6.004, 1.415], [2.001, 6.004, 1.415], [-2.001, 2.001, 1.415], [-2.001, 8.005, 2.83], [-6.004, 4.002, 2.83], [-6.004, 8.005, 2.83], [2.001, 8.005, 2.83], [-2.001, 4.002, 2.83], [0.0, 4.002, 4.245], [0.0, 8.005, 4.245], [-4.002, 4.002, 4.245], [-4.002, 8.005, 4.245], [4.002, 8.005, 4.245], [-0.027, 6.016, 5.671], [-0.0, 10.007, 5.644], [-3.987, 6.006, 5.672], [-4.008, 10.008, 5.642], [-0.006, 2.007, 5.65], [1.994, 6.118, 7.034], [-6.006, 5.928, 7.041], [-2.009, 9.991, 7.06], [-2.006, 2.027, 7.082], [-2.011, 6.018, 7.165], [1.995, 4.042, 8.435], [-5.899, 3.963, 8.461], [1.883, 8.053, 8.497], [-1.92, 8.061, 8.564], [-2.096, 3.985, 8.552], [0.004, 0.033, 9.477], [-3.983, 8.272, 9.626], [-0.048, 3.794, 9.643], [0.497, 1.883, 11.151], [-4.438, 10.247, 11.336], [-3.564, 6.841, 11.806], [-0.385, 5.239, 11.826], [-4.487, 3.568, 12.064], [0.666, 8.61, 12.21], [-0.88, 0.639, 13.195], [-5.61, 5.834, 13.302], [1.602, 6.118, 13.374], [-1.359, 7.245, 13.333], [-2.768, 11.141, 13.363], [-3.985, 8.758, 13.553], [0.0, 3.154, 13.482], [-2.677, 4.661, 13.487], [-2.06, 2.45, 14.618], [-0.65, 5.324, 14.716], [-3.42, 6.612, 14.768], [-1.96, 9.248, 14.807], [1.971, 3.959, 14.846], [0.677, 7.973, 14.804], [-4.706, 3.885, 14.773], [-7.328, 5.262, 14.936], [-4.649, 10.629, 14.973], [-2.722, 4.586, 16.106], [-1.393, 7.251, 16.226], [-0.07, 3.333, 16.239], [-5.354, 5.965, 16.29], [2.63, 8.637, 16.278], [1.302, 5.934, 16.299], [-4.047, 8.576, 16.353], [-0.012, 9.937, 16.324], [-2.674, 11.227, 16.339], [0.627, 7.928, 17.765], [-4.713, 10.61, 17.853], [-2.042, 9.246, 17.809], [-0.724, 5.281, 17.723], [-6.052, 7.945, 17.801], [-3.385, 6.578, 17.743], [-2.043, 2.611, 17.728], [-7.376, 5.282, 17.831], [-4.701, 3.946, 17.745], [-1.362, 7.264, 19.209], [1.275, 5.952, 19.286], [-4.047, 8.588, 19.301], [-2.718, 4.588, 19.218], [-0.055, 3.27, 19.249], [-5.378, 5.914, 19.273], [-0.048, 9.937, 19.226], [2.617, 8.609, 19.296], [-2.704, 11.275, 19.301], [-3.374, 6.582, 20.719], [-0.706, 5.276, 20.725], [-6.066, 7.919, 20.796], [-4.719, 3.925, 20.718], [-2.04, 2.606, 20.69], [-7.38, 5.249, 20.767], [-2.054, 9.273, 20.727], [0.626, 7.928, 20.724], [-4.728, 10.607, 20.805]]}}, {"contact_face": "(211)", "contact_strains_percent": [3.3, -5.1], "area_angstrom2": 64.1, "formula": "Be31Te38V57", "electron_barrier_eV": 2.02, "hole_barrier_eV": 0.39, "interface_energy_J_per_m2": 0.9, "rough_electron_barriers_at_the_semiconductors_upper_and_lower_faces_from_the_field_in_its_middle_eV": [2.52, 1.52], "k_mesh": [4, 4, 1], "largest_force_eV_per_angstrom": 0.048, "relaxation_settled": true, "thickest_mixed_layer_angstrom": 0.6, "contact_atoms": 57, "contact_atoms_over_3.6_angstrom_from_the_semiconductors": 31, "structure_from_the_learned_potential": {"lattice_angstrom": [[8.005, 0.0, 0.0], [0.0, 8.005, 0.0], [-1.501, 2.138, 37.35]], "species": ["V", "V", "V", "V", "V", "V", "V", "V", "V", "V", "V", "V", "V", "V", "V", "V", "V", "V", "Te", "Te", "Te", "Te", "Be", "Be", "Be", "Te", "Te", "Te", "Te", "Be", "Be", "Be", "Be", "Te", "Te", "Te", "Te", "Be", "Be", "Be", "Be", "Te", "Te", "Te", "Te", "Be", "Be", "Be", "Be", "Te", "Te", "Te", "Te", "Be", "Be", "Be", "Be", "Te", "Te", "Te", "Te", "Be", "Be", "Be", "Be", "Te", "Te", "Te", "Te", "Be", "Be", "Be", "Be", "Te", "Te", "Te", "Te", "Be", "Be", "Te", "Be", "Te", "Te", "Te", "V", "V", "Te", "Te", "V", "Be", "V", "V", "V", "V", "V", "V", "V", "V", "V", "V", "V", "V", "V", "V", "V", "V", "V", "V", "V", "V", "V", "V", "V", "V", "V", "V", "V", "V", "V", "V", "V", "V", "V", "V", "V", "V"], "cartesian_positions_angstrom": [[2.429, 0.002, -15.422], [2.427, 3.978, -15.414], [7.746, 7.986, -15.367], [7.747, 4.003, -15.366], [5.095, 4.002, -15.322], [5.093, 7.987, -15.324], [1.659, 5.993, -14.312], [4.256, 1.994, -14.177], [6.899, 1.996, -14.17], [1.583, 1.993, -14.168], [4.265, 5.998, -14.117], [6.889, 5.996, -14.124], [0.727, 7.907, -13.072], [0.728, 4.089, -13.057], [3.269, 3.995, -12.957], [3.284, 8.008, -12.951], [5.995, 3.94, -12.847], [5.972, 0.059, -12.846], [7.912, 1.993, -11.592], [4.18, 2.001, -11.379], [7.77, 6.002, -11.404], [3.998, 6.0, -11.254], [6.059, 2.002, -9.829], [5.943, 6.006, -9.757], [2.098, 6.008, -9.57], [1.983, 0.118, -8.572], [1.986, 3.892, -8.571], [6.023, 0.015, -8.432], [6.024, 3.988, -8.433], [3.917, 8.008, -7.088], [3.92, 4.003, -7.087], [0.087, 7.994, -7.066], [0.089, 4.015, -7.067], [3.998, 6.005, -5.67], [3.993, 2.002, -5.662], [0.008, 6.003, -5.652], [0.008, 2.001, -5.657], [6.004, 2.001, -4.245], [6.004, 6.004, -4.245], [2.001, 2.001, -4.245], [2.001, 6.004, -4.245], [6.004, 4.002, -2.83], [6.004, 8.005, -2.83], [2.001, 4.002, -2.83], [2.001, 8.005, -2.83], [0.0, 0.0, -1.415], [0.0, 4.002, -1.415], [4.002, 0.0, -1.415], [4.002, 4.002, -1.415], [0.0, 2.001, 0.0], [0.0, 6.004, 0.0], [4.002, 2.001, 0.0], [4.002, 6.004, 0.0], [2.001, 6.004, 1.415], [2.001, 2.001, 1.415], [6.004, 6.004, 1.415], [6.004, 2.001, 1.415], [2.001, 8.005, 2.83], [2.001, 4.002, 2.83], [6.004, 8.005, 2.83], [6.004, 4.002, 2.83], [4.002, 4.002, 4.245], [4.002, 0.0, 4.245], [8.005, 4.002, 4.245], [8.005, 0.0, 4.245], [4.006, 6.005, 5.647], [4.006, 1.994, 5.676], [-0.009, 6.002, 5.628], [-0.006, 2.001, 5.654], [1.996, 6.01, 7.064], [1.991, 2.026, 7.122], [6.003, 5.93, 7.07], [6.009, 2.069, 7.11], [1.804, -0.016, 8.466], [1.867, 4.057, 8.505], [6.146, 4.014, 8.525], [6.065, 7.95, 8.526], [4.007, 3.979, 9.454], [3.891, 0.041, 9.482], [3.662, 2.028, 10.923], [5.934, 7.512, 10.965], [3.956, 6.097, 11.283], [7.476, 5.803, 11.884], [6.947, 2.32, 11.98], [4.626, 0.422, 12.97], [4.656, 3.727, 13.011], [2.026, 4.005, 13.058], [1.757, 0.159, 13.201], [7.003, 8.029, 13.229], [6.965, 4.108, 13.71], [3.493, 6.122, 14.186], [6.032, 6.124, 14.351], [0.694, 5.933, 14.361], [0.618, 2.262, 14.405], [3.448, 2.11, 14.459], [6.065, 2.093, 14.569], [5.223, 4.148, 15.621], [5.229, 0.07, 15.645], [7.921, 0.09, 15.651], [2.636, 4.122, 15.686], [2.621, 0.081, 15.719], [7.868, 4.117, 15.846], [1.712, 2.117, 16.91], [1.725, 6.102, 16.871], [7.048, 2.096, 16.973], [7.049, 6.127, 16.907], [4.375, 2.109, 16.934], [4.384, 6.116, 16.849], [0.862, 0.095, 18.144], [0.873, 4.128, 18.228], [6.175, 0.091, 18.178], [6.162, 4.136, 18.198], [3.523, 0.098, 18.18], [3.523, 4.129, 18.189], [7.989, 6.126, 19.431], [7.995, 2.111, 19.423], [5.32, 6.125, 19.447], [5.321, 2.116, 19.458], [2.665, 6.126, 19.427], [2.663, 2.112, 19.437], [7.119, 4.127, 20.686], [7.118, 0.12, 20.645], [4.446, 4.13, 20.688], [4.449, 0.117, 20.699], [1.8, 4.127, 20.682], [1.81, 0.118, 20.669]]}, "structure_relaxed_in_r2scan": {"lattice_angstrom": [[8.005, 0.0, 0.0], [0.0, 8.005, 0.0], [-1.514, 2.147, 37.591]], "species": ["V", "V", "V", "V", "V", "V", "V", "V", "V", "V", "V", "V", "V", "V", "V", "V", "V", "V", "Te", "Te", "Te", "Te", "Be", "Be", "Be", "Te", "Te", "Te", "Te", "Be", "Be", "Be", "Be", "Te", "Te", "Te", "Te", "Be", "Be", "Be", "Be", "Te", "Te", "Te", "Te", "Be", "Be", "Be", "Be", "Te", "Te", "Te", "Te", "Be", "Be", "Be", "Be", "Te", "Te", "Te", "Te", "Be", "Be", "Be", "Be", "Te", "Te", "Te", "Te", "Be", "Be", "Be", "Be", "Te", "Te", "Te", "Te", "Be", "Be", "Te", "Be", "Te", "Te", "Te", "V", "V", "Te", "Te", "V", "Be", "V", "V", "V", "V", "V", "V", "V", "V", "V", "V", "V", "V", "V", "V", "V", "V", "V", "V", "V", "V", "V", "V", "V", "V", "V", "V", "V", "V", "V", "V", "V", "V", "V", "V", "V", "V"], "cartesian_positions_angstrom": [[2.481, 0.021, -15.656], [2.485, 3.975, -15.635], [7.813, 7.957, -15.624], [7.817, 4.033, -15.607], [5.152, 4.008, -15.562], [5.15, 7.997, -15.582], [1.691, 5.996, -14.591], [4.294, 1.994, -14.496], [7.03, 1.99, -14.479], [1.605, 1.989, -14.317], [4.298, 6.003, -14.295], [6.905, 6.002, -14.486], [0.611, 7.677, -13.234], [0.62, 4.32, -13.228], [3.287, 3.834, -13.314], [3.289, 8.172, -13.325], [6.007, 3.727, -13.206], [6.003, 0.261, -13.207], [8.038, 1.995, -11.859], [4.233, 1.995, -11.561], [6.813, 5.997, -11.772], [2.601, 6.005, -11.879], [6.133, 1.998, -10.047], [6.105, 6.002, -9.554], [2.069, 6.003, -9.432], [1.991, 0.139, -8.575], [1.99, 3.86, -8.577], [6.03, 0.074, -8.494], [6.028, 3.924, -8.495], [3.917, 8.012, -7.086], [3.916, 3.992, -7.088], [0.094, 8.002, -7.06], [0.094, 4.003, -7.062], [4.013, 6.001, -5.692], [3.996, 2.0, -5.672], [-0.002, 6.001, -5.67], [0.007, 2.001, -5.66], [6.004, 2.001, -4.245], [6.004, 6.004, -4.245], [2.001, 2.001, -4.245], [2.001, 6.004, -4.245], [6.004, 4.002, -2.83], [6.004, 8.005, -2.83], [2.001, 4.002, -2.83], [2.001, 8.005, -2.83], [0.0, 0.0, -1.415], [0.0, 4.002, -1.415], [4.002, 0.0, -1.415], [4.002, 4.002, -1.415], [0.0, 2.001, 0.0], [0.0, 6.004, 0.0], [4.002, 2.001, 0.0], [4.002, 6.004, 0.0], [2.001, 6.004, 1.415], [2.001, 2.001, 1.415], [6.004, 6.004, 1.415], [6.004, 2.001, 1.415], [2.001, 8.005, 2.83], [2.001, 4.002, 2.83], [6.004, 8.005, 2.83], [6.004, 4.002, 2.83], [4.002, 4.002, 4.245], [4.002, 0.0, 4.245], [8.005, 4.002, 4.245], [8.005, 0.0, 4.245], [4.015, 6.009, 5.647], [4.006, 1.992, 5.68], [-0.012, 6.007, 5.639], [0.002, 1.997, 5.657], [2.014, 6.001, 7.032], [1.981, 2.013, 7.117], [5.995, 5.929, 7.077], [6.03, 2.091, 7.092], [1.801, -0.055, 8.481], [1.857, 4.065, 8.487], [6.154, 4.02, 8.544], [6.083, 7.958, 8.58], [3.995, 3.671, 9.241], [3.904, 0.408, 9.236], [3.496, 2.033, 10.976], [6.059, 7.661, 11.039], [4.244, 6.141, 11.824], [7.61, 5.923, 11.876], [6.854, 2.34, 12.037], [4.669, 0.563, 13.076], [4.59, 3.647, 13.153], [1.995, 4.024, 13.169], [1.758, 0.218, 13.346], [6.99, 8.067, 13.366], [6.952, 4.14, 13.716], [3.338, 6.126, 14.419], [5.916, 6.136, 14.277], [0.623, 5.973, 14.447], [0.557, 2.298, 14.582], [3.385, 2.133, 14.646], [6.018, 2.156, 14.658], [5.166, 4.184, 15.717], [5.186, 0.089, 15.731], [7.846, 0.106, 15.749], [2.538, 4.154, 15.809], [2.551, 0.115, 15.868], [7.792, 4.154, 15.917], [1.647, 2.145, 17.042], [1.664, 6.116, 16.954], [6.984, 2.121, 17.044], [6.984, 6.14, 16.93], [4.337, 2.136, 17.012], [4.3, 6.131, 16.904], [0.792, 0.101, 18.209], [0.801, 4.162, 18.317], [6.147, 0.099, 18.212], [6.099, 4.172, 18.284], [3.478, 0.117, 18.238], [3.476, 4.164, 18.265], [7.978, 6.142, 19.489], [7.986, 2.148, 19.458], [5.309, 6.138, 19.478], [5.316, 2.147, 19.454], [2.651, 6.161, 19.496], [2.657, 2.119, 19.475], [7.141, 4.143, 20.728], [7.166, 0.136, 20.625], [4.494, 4.151, 20.66], [4.472, 0.141, 20.661], [1.807, 4.146, 20.674], [1.847, 0.14, 20.675]]}}, {"contact_face": "(110)", "contact_strains_percent": [6.1, 0.0], "area_angstrom2": 80.1, "formula": "Be38Te45V85", "electron_barrier_eV": 2.03, "hole_barrier_eV": 0.38, "interface_energy_J_per_m2": 1.02, "rough_electron_barriers_at_the_semiconductors_upper_and_lower_faces_from_the_field_in_its_middle_eV": [1.89, 2.16], "k_mesh": [4, 4, 1], "largest_force_eV_per_angstrom": 0.068, "relaxation_settled": true, "thickest_mixed_layer_angstrom": 0.0, "contact_atoms": 85, "contact_atoms_over_3.6_angstrom_from_the_semiconductors": 60, "structure_from_the_learned_potential": {"lattice_angstrom": [[4.002, 8.005, 0.0], [-8.005, 4.002, 0.0], [2.876, 1.362, 39.117]], "species": ["V", "V", "V", "V", "V", "V", "V", "V", "V", "V", "V", "V", "V", "V", "V", "V", "V", "V", "V", "V", "V", "V", "V", "V", "Be", "V", "Te", "Te", "Te", "Te", "Te", "Be", "Be", "Be", "Te", "Te", "Te", "Te", "Te", "Be", "Be", "Be", "Be", "Be", "Te", "Te", "Te", "Te", "Te", "Be", "Be", "Be", "Be", "Be", "Te", "Te", "Te", "Te", "Te", "Be", "Be", "Be", "Be", "Be", "Te", "Te", "Te", "Te", "Te", "Be", "Be", "Be", "Be", "Be", "Te", "Te", "Te", "Te", "Te", "Be", "Be", "Be", "Be", "Be", "Te", "Te", "Te", "Te", "Te", "Be", "Be", "Be", "Be", "Be", "Te", "Te", "Te", "Te", "Te", "Be", "Be", "Be", "Be", "Te", "Te", "Te", "Te", "Te", "V", "V", "V", "V", "V", "V", "V", "V", "V", "V", "V", "V", "V", "V", "V", "V", "V", "V", "V", "V", "V", "V", "V", "V", "V", "V", "V", "V", "V", "V", "V", "V", "V", "V", "V", "V", "V", "V", "V", "V", "V", "V", "V", "V", "V", "V", "V", "V", "V", "V", "V", "V", "V", "V", "V", "V", "V", "V", "V", "V"], "cartesian_positions_angstrom": [[-5.611, 7.294, -15.526], [1.882, 8.631, -15.484], [2.162, 5.957, -15.467], [-2.533, 3.307, -15.41], [0.166, 1.951, -15.416], [-5.168, 4.57, -15.425], [-3.148, 8.594, -15.409], [-2.84, 5.923, -15.392], [-0.549, 7.301, -15.366], [-3.493, 11.27, -15.404], [-0.845, 9.944, -15.371], [-0.177, 4.632, -15.346], [-4.325, 6.667, -13.687], [-1.214, 2.642, -13.472], [-4.561, 9.171, -13.627], [0.916, 6.784, -13.55], [-6.461, 5.244, -13.511], [0.625, 9.259, -13.46], [-1.854, 7.916, -13.381], [-2.124, 10.581, -13.343], [1.084, 3.972, -13.343], [-3.822, 3.92, -13.267], [-1.593, 5.234, -13.284], [3.25, 7.951, -13.328], [-2.201, 3.211, -11.271], [1.815, 8.305, -11.403], [-3.534, 5.996, -11.382], [0.101, 1.89, -11.307], [-0.391, 10.05, -11.193], [-4.099, 10.206, -11.238], [0.195, 5.908, -11.168], [-1.822, 6.059, -9.687], [-2.208, 10.108, -9.573], [2.05, 5.986, -9.512], [1.981, 8.117, -8.484], [-1.981, 3.935, -8.65], [-5.939, 7.869, -8.52], [-6.02, 4.148, -8.494], [-2.021, 8.038, -8.376], [-4.021, 3.983, -7.149], [0.032, 0.032, -7.08], [0.062, 3.972, -7.164], [0.023, 8.024, -7.029], [-4.074, 7.995, -7.0], [0.011, 10.026, -5.654], [-3.991, 5.965, -5.654], [-4.009, 10.027, -5.646], [-0.006, 2.022, -5.658], [-0.006, 5.977, -5.686], [2.001, 6.004, -4.245], [-2.001, 2.001, -4.245], [-2.001, 6.004, -4.245], [-2.001, 10.006, -4.245], [-6.004, 6.004, -4.245], [2.001, 8.005, -2.83], [-2.001, 4.002, -2.83], [-2.001, 8.005, -2.83], [-6.004, 4.002, -2.83], [-6.004, 8.005, -2.83], [-4.002, 8.005, -1.415], [0.0, 0.0, -1.415], [0.0, 4.002, -1.415], [0.0, 8.005, -1.415], [-4.002, 4.002, -1.415], [-4.002, 10.006, 0.0], [0.0, 2.001, 0.0], [0.0, 6.004, 0.0], [0.0, 10.006, 0.0], [-4.002, 6.004, 0.0], [-2.001, 6.004, 1.415], [-2.001, 10.006, 1.415], [-6.004, 6.004, 1.415], [2.001, 6.004, 1.415], [-2.001, 2.001, 1.415], [-2.001, 8.005, 2.83], [-6.004, 4.002, 2.83], [-6.004, 8.005, 2.83], [2.001, 8.005, 2.83], [-2.001, 4.002, 2.83], [0.0, 4.002, 4.245], [0.0, 8.005, 4.245], [-4.002, 4.002, 4.245], [-4.002, 8.005, 4.245], [4.002, 8.005, 4.245], [-0.002, 6.003, 5.666], [-0.005, 10.004, 5.653], [-4.005, 6.005, 5.672], [-4.007, 9.998, 5.66], [0.01, 2.004, 5.65], [-1.995, 2.01, 7.028], [-2.006, 9.913, 7.082], [1.995, 5.939, 7.092], [-6.011, 6.082, 7.098], [-1.997, 6.074, 7.099], [-6.018, 3.98, 8.447], [2.024, 8.034, 8.464], [-2.007, 3.982, 8.487], [-5.927, 8.015, 8.56], [-2.1, 7.998, 8.561], [-0.044, 7.994, 9.708], [0.046, 4.057, 9.765], [-4.029, 3.892, 9.803], [0.011, 0.082, 9.837], [0.033, 6.07, 11.275], [-0.158, 9.914, 11.352], [0.303, 2.06, 11.362], [-4.03, 5.647, 11.441], [-4.182, 10.308, 11.478], [-5.987, 5.376, 13.432], [1.546, 6.642, 13.45], [-1.264, 7.942, 13.444], [-1.749, 10.666, 13.443], [-3.379, 3.9, 13.485], [3.703, 8.12, 13.499], [1.653, 3.991, 13.496], [-1.109, 5.311, 13.574], [1.107, 9.236, 13.607], [-0.806, 2.75, 13.656], [-3.597, 6.71, 13.722], [-3.92, 9.234, 13.785], [0.026, 7.3, 15.442], [-0.326, 9.965, 15.46], [-4.66, 4.638, 15.466], [0.372, 4.658, 15.46], [0.681, 2.017, 15.479], [-2.979, 11.346, 15.489], [2.692, 6.01, 15.525], [-5.016, 7.331, 15.532], [2.384, 8.655, 15.553], [-2.31, 5.958, 15.556], [-2.57, 8.632, 15.571], [-2.046, 3.31, 15.577], [-3.644, 6.644, 17.582], [-1.642, 10.65, 17.554], [-3.987, 9.328, 17.588], [1.683, 3.985, 17.564], [-5.976, 5.317, 17.55], [3.706, 7.999, 17.575], [1.353, 6.656, 17.556], [-0.969, 5.307, 17.566], [-0.63, 2.645, 17.591], [1.009, 9.31, 17.58], [-1.3, 7.978, 17.568], [-3.331, 3.966, 17.575], [-4.98, 7.319, 19.602], [-2.976, 11.319, 19.6], [2.689, 5.99, 19.607], [0.363, 4.65, 19.609], [0.689, 1.983, 19.605], [2.359, 8.646, 19.615], [0.029, 7.31, 19.614], [-2.307, 5.974, 19.608], [-1.975, 3.304, 19.62], [-0.308, 9.974, 19.611], [-2.64, 8.646, 19.602], [-4.646, 4.642, 19.607], [1.701, 3.982, 21.643], [3.694, 7.994, 21.654], [1.364, 6.64, 21.672], [-0.977, 5.303, 21.653], [-0.653, 2.657, 21.641], [1.034, 9.308, 21.667], [-1.291, 7.958, 21.618], [-3.647, 6.636, 21.625], [-3.302, 3.968, 21.642], [-1.639, 10.644, 21.634], [-3.991, 9.322, 21.627], [-5.964, 5.312, 21.617]]}, "structure_relaxed_in_r2scan": {"lattice_angstrom": [[4.002, 8.005, 0.0], [-8.005, 4.002, 0.0], [2.874, 1.399, 38.948]], "species": ["V", "V", "V", "V", "V", "V", "V", "V", "V", "V", "V", "V", "V", "V", "V", "V", "V", "V", "V", "V", "V", "V", "V", "V", "Be", "V", "Te", "Te", "Te", "Te", "Te", "Be", "Be", "Be", "Te", "Te", "Te", "Te", "Te", "Be", "Be", "Be", "Be", "Be", "Te", "Te", "Te", "Te", "Te", "Be", "Be", "Be", "Be", "Be", "Te", "Te", "Te", "Te", "Te", "Be", "Be", "Be", "Be", "Be", "Te", "Te", "Te", "Te", "Te", "Be", "Be", "Be", "Be", "Be", "Te", "Te", "Te", "Te", "Te", "Be", "Be", "Be", "Be", "Be", "Te", "Te", "Te", "Te", "Te", "Be", "Be", "Be", "Be", "Be", "Te", "Te", "Te", "Te", "Te", "Be", "Be", "Be", "Be", "Te", "Te", "Te", "Te", "Te", "V", "V", "V", "V", "V", "V", "V", "V", "V", "V", "V", "V", "V", "V", "V", "V", "V", "V", "V", "V", "V", "V", "V", "V", "V", "V", "V", "V", "V", "V", "V", "V", "V", "V", "V", "V", "V", "V", "V", "V", "V", "V", "V", "V", "V", "V", "V", "V", "V", "V", "V", "V", "V", "V", "V", "V", "V", "V", "V", "V"], "cartesian_positions_angstrom": [[-5.617, 7.259, -15.507], [1.873, 8.608, -15.482], [2.161, 5.938, -15.465], [-2.534, 3.276, -15.423], [0.16, 1.915, -15.426], [-5.177, 4.541, -15.424], [-3.179, 8.569, -15.375], [-2.85, 5.906, -15.413], [-0.544, 7.286, -15.381], [-3.513, 11.244, -15.372], [-0.847, 9.917, -15.386], [-0.201, 4.606, -15.345], [-4.333, 6.612, -13.71], [-1.238, 2.613, -13.512], [-4.598, 9.154, -13.572], [0.905, 6.778, -13.543], [-6.448, 5.241, -13.501], [0.598, 9.269, -13.488], [-1.859, 7.88, -13.399], [-2.128, 10.558, -13.357], [1.058, 3.947, -13.332], [-3.839, 3.904, -13.315], [-1.574, 5.209, -13.341], [3.253, 7.932, -13.344], [-2.216, 3.284, -11.333], [1.779, 8.245, -11.469], [-3.498, 6.013, -11.406], [0.095, 1.89, -11.34], [-0.4, 10.059, -11.213], [-4.091, 10.23, -11.216], [0.22, 5.843, -11.178], [-1.803, 6.052, -9.686], [-2.208, 10.12, -9.572], [2.054, 6.005, -9.472], [1.981, 8.14, -8.494], [-1.979, 3.944, -8.637], [-5.932, 7.891, -8.497], [-6.011, 4.146, -8.466], [-2.02, 8.042, -8.388], [-4.011, 3.993, -7.126], [0.033, 0.023, -7.065], [0.064, 3.986, -7.139], [0.022, 8.03, -7.029], [-4.063, 7.998, -6.99], [0.013, 10.028, -5.652], [-3.989, 5.974, -5.648], [-4.008, 10.026, -5.641], [-0.007, 2.021, -5.658], [-0.007, 5.99, -5.683], [2.001, 6.004, -4.245], [-2.001, 2.001, -4.245], [-2.001, 6.004, -4.245], [-2.001, 10.006, -4.245], [-6.004, 6.004, -4.245], [2.001, 8.005, -2.83], [-2.001, 4.002, -2.83], [-2.001, 8.005, -2.83], [-6.004, 4.002, -2.83], [-6.004, 8.005, -2.83], [-4.002, 8.005, -1.415], [0.0, 0.0, -1.415], [0.0, 4.002, -1.415], [0.0, 8.005, -1.415], [-4.002, 4.002, -1.415], [-4.002, 10.006, 0.0], [0.0, 2.001, 0.0], [0.0, 6.004, 0.0], [0.0, 10.006, 0.0], [-4.002, 6.004, 0.0], [-2.001, 6.004, 1.415], [-2.001, 10.006, 1.415], [-6.004, 6.004, 1.415], [2.001, 6.004, 1.415], [-2.001, 2.001, 1.415], [-2.001, 8.005, 2.83], [-6.004, 4.002, 2.83], [-6.004, 8.005, 2.83], [2.001, 8.005, 2.83], [-2.001, 4.002, 2.83], [0.0, 4.002, 4.245], [0.0, 8.005, 4.245], [-4.002, 4.002, 4.245], [-4.002, 8.005, 4.245], [4.002, 8.005, 4.245], [0.003, 6.005, 5.67], [-0.0, 10.007, 5.661], [-4.0, 6.006, 5.682], [-3.999, 10.001, 5.672], [0.014, 2.001, 5.661], [-1.99, 2.009, 7.038], [-1.991, 9.922, 7.088], [2.0, 5.947, 7.092], [-6.008, 6.075, 7.104], [-1.988, 6.065, 7.097], [-6.0, 3.982, 8.488], [2.04, 8.042, 8.495], [-2.006, 3.977, 8.511], [-5.927, 8.02, 8.561], [-2.068, 7.996, 8.558], [-0.024, 7.981, 9.73], [0.05, 4.056, 9.771], [-4.013, 3.913, 9.855], [0.029, 0.066, 9.872], [0.058, 6.059, 11.305], [-0.182, 9.916, 11.398], [0.346, 2.064, 11.402], [-3.937, 5.715, 11.458], [-4.189, 10.275, 11.515], [-5.962, 5.366, 13.483], [1.552, 6.696, 13.486], [-1.228, 7.943, 13.449], [-1.772, 10.647, 13.487], [-3.443, 3.892, 13.49], [3.739, 8.125, 13.513], [1.612, 3.983, 13.55], [-1.175, 5.284, 13.536], [1.102, 9.261, 13.633], [-0.787, 2.732, 13.677], [-3.526, 6.715, 13.781], [-3.955, 9.239, 13.854], [0.039, 7.304, 15.442], [-0.328, 9.955, 15.492], [-4.689, 4.633, 15.485], [0.352, 4.653, 15.461], [0.677, 2.022, 15.517], [-2.973, 11.355, 15.528], [2.699, 6.02, 15.562], [-5.037, 7.342, 15.541], [2.384, 8.675, 15.573], [-2.316, 5.945, 15.569], [-2.58, 8.637, 15.586], [-2.058, 3.3, 15.574], [-3.668, 6.646, 17.554], [-1.658, 10.661, 17.526], [-3.979, 9.33, 17.583], [1.676, 3.987, 17.546], [-5.979, 5.324, 17.522], [3.697, 8.004, 17.555], [1.34, 6.661, 17.508], [-0.985, 5.316, 17.5], [-0.662, 2.655, 17.576], [1.022, 9.308, 17.557], [-1.316, 7.989, 17.519], [-3.343, 3.969, 17.533], [-4.985, 7.323, 19.534], [-2.985, 11.314, 19.538], [2.689, 5.983, 19.543], [0.355, 4.659, 19.528], [0.683, 1.984, 19.529], [2.349, 8.642, 19.548], [0.02, 7.313, 19.536], [-2.31, 5.99, 19.521], [-1.984, 3.312, 19.55], [-0.317, 9.985, 19.523], [-2.646, 8.656, 19.525], [-4.652, 4.652, 19.535], [1.686, 3.978, 21.521], [3.687, 8.003, 21.541], [1.358, 6.65, 21.544], [-0.975, 5.316, 21.511], [-0.647, 2.66, 21.518], [1.017, 9.321, 21.548], [-1.31, 7.973, 21.477], [-3.648, 6.628, 21.508], [-3.31, 3.974, 21.541], [-1.627, 10.656, 21.525], [-3.981, 9.321, 21.524], [-5.975, 5.316, 21.502]]}}, {"contact_face": "(110)", "contact_strains_percent": [4.0, -2.0], "area_angstrom2": 96.1, "formula": "Be46Te55V105", "electron_barrier_eV": 1.96, "hole_barrier_eV": 0.45, "interface_energy_J_per_m2": 1.13, "rough_electron_barriers_at_the_semiconductors_upper_and_lower_faces_from_the_field_in_its_middle_eV": [2.13, 1.78], "k_mesh": [4, 2, 1], "largest_force_eV_per_angstrom": 0.111, "relaxation_settled": true, "thickest_mixed_layer_angstrom": 0.0, "contact_atoms": 105, "contact_atoms_over_3.6_angstrom_from_the_semiconductors": 75, "structure_from_the_learned_potential": {"lattice_angstrom": [[-8.005, 0.0, 0.0], [-4.002, -12.007, 0.0], [5.094, 5.426, 40.0]], "species": ["V", "V", "V", "V", "V", "V", "V", "V", "V", "V", "V", "V", "V", "V", "V", "V", "V", "V", "V", "V", "V", "V", "V", "V", "V", "V", "V", "V", "V", "V", "Te", "Te", "Te", "Te", "Te", "Te", "Be", "Be", "Be", "Be", "Be", "Te", "Te", "Te", "Te", "Te", "Te", "Be", "Be", "Be", "Be", "Be", "Be", "Te", "Te", "Te", "Te", "Te", "Te", "Be", "Be", "Be", "Be", "Be", "Be", "Te", "Te", "Te", "Te", "Te", "Te", "Be", "Be", "Be", "Be", "Be", "Be", "Te", "Te", "Te", "Te", "Te", "Te", "Be", "Be", "Be", "Be", "Be", "Be", "Te", "Te", "Te", "Te", "Te", "Te", "Be", "Be", "Be", "Be", "Be", "Be", "Te", "Te", "Te", "Te", "Te", "Te", "Be", "Be", "Be", "Be", "Be", "Be", "Te", "Te", "Te", "Te", "Te", "Te", "Be", "Be", "Be", "Be", "Te", "Te", "Te", "Te", "Te", "Te", "Te", "Be", "V", "V", "V", "V", "V", "V", "V", "V", "V", "V", "V", "V", "V", "V", "V", "V", "V", "V", "V", "V", "V", "V", "V", "V", "V", "V", "V", "V", "V", "V", "V", "V", "V", "V", "V", "V", "V", "V", "V", "V", "V", "V", "V", "V", "V", "V", "V", "V", "V", "V", "V", "V", "V", "V", "V", "V", "V", "V", "V", "V", "V", "V", "V", "V", "V", "V", "V", "V", "V", "V", "V", "V", "V", "V", "V"], "cartesian_positions_angstrom": [[-6.088, -5.629, -15.741], [-1.734, -2.392, -15.712], [-6.806, -3.19, -15.666], [-9.011, -4.823, -15.682], [-3.909, -4.01, -15.672], [-3.144, -6.424, -15.626], [-9.493, -11.23, -15.573], [-10.348, -8.82, -15.586], [-4.683, -1.606, -15.598], [-8.217, -7.23, -15.601], [-7.612, -0.796, -15.582], [-5.294, -8.055, -15.574], [-6.545, -11.993, -15.555], [-4.443, -10.419, -15.511], [-7.398, -9.626, -15.506], [-4.765, -6.002, -13.767], [-3.065, -2.044, -13.732], [-8.298, -2.872, -13.686], [-7.469, -5.158, -13.709], [-10.928, -10.871, -13.595], [-8.91, -9.152, -13.588], [-5.329, -3.579, -13.629], [-2.436, -4.45, -13.642], [-6.789, -7.617, -13.48], [-9.708, -6.764, -13.506], [-3.799, -8.347, -13.468], [-1.025, -0.409, -13.477], [-8.056, -11.72, -13.442], [-6.155, -1.26, -13.439], [-5.934, -10.016, -13.391], [-3.542, -6.156, -11.537], [-7.925, -6.234, -11.394], [-4.235, -1.876, -11.39], [-4.029, -10.013, -11.291], [-7.892, -10.07, -11.272], [-8.103, -1.886, -11.259], [-2.108, -1.972, -9.86], [-9.97, -9.989, -9.828], [-9.826, -6.06, -9.825], [-6.122, -1.97, -9.748], [-5.969, -9.983, -9.709], [-6.013, -4.052, -8.621], [-5.957, -7.931, -8.554], [-2.011, -4.003, -8.536], [-10.022, -11.962, -8.44], [-2.041, -0.025, -8.436], [-9.96, -8.023, -8.444], [-4.086, -4.002, -7.138], [-7.933, -3.982, -7.136], [-7.885, -8.015, -7.083], [-4.05, -8.008, -7.081], [-4.023, -12.007, -7.015], [-8.026, -12.001, -6.999], [-7.997, -5.99, -5.686], [-8.003, -2.016, -5.662], [-4.005, -5.993, -5.68], [-4.008, -2.023, -5.665], [-7.998, -9.994, -5.641], [-4.005, -9.999, -5.649], [-6.004, -10.006, -4.245], [-6.004, -6.004, -4.245], [-10.006, -10.006, -4.245], [-2.001, -6.004, -4.245], [-2.001, -2.001, -4.245], [-6.004, -2.001, -4.245], [-6.004, -8.005, -2.83], [-6.004, -4.002, -2.83], [-10.006, -8.005, -2.83], [-2.001, -4.002, -2.83], [-2.001, 0.0, -2.83], [-6.004, 0.0, -2.83], [-4.002, -12.007, -1.415], [-4.002, -8.005, -1.415], [-8.005, -12.007, -1.415], [-8.005, -8.005, -1.415], [-8.005, -4.002, -1.415], [-4.002, -4.002, -1.415], [-4.002, -10.006, 0.0], [-4.002, -6.004, 0.0], [-8.005, -10.006, 0.0], [-8.005, -6.004, 0.0], [-8.005, -2.001, 0.0], [-4.002, -2.001, 0.0], [-6.004, -2.001, 1.415], [-10.006, -10.006, 1.415], [-2.001, -2.001, 1.415], [-6.004, -10.006, 1.415], [-6.004, -6.004, 1.415], [-2.001, -6.004, 1.415], [-6.004, 0.0, 2.83], [-10.006, -8.005, 2.83], [-2.001, 0.0, 2.83], [-6.004, -8.005, 2.83], [-6.004, -4.002, 2.83], [-2.001, -4.002, 2.83], [-4.002, -4.002, 4.245], [-8.005, -12.007, 4.245], [-8.005, -4.002, 4.245], [-4.002, -12.007, 4.245], [-4.002, -8.005, 4.245], [-8.005, -8.005, 4.245], [-3.95, -2.009, 5.661], [-8.005, -10.008, 5.655], [-7.978, -2.014, 5.669], [-4.04, -10.011, 5.641], [-4.034, -5.994, 5.656], [-8.015, -5.992, 5.667], [-10.039, -10.032, 7.037], [-10.033, -6.071, 7.05], [-5.954, -1.934, 7.053], [-1.951, -1.939, 7.117], [-6.033, -6.05, 7.103], [-6.016, -9.998, 7.124], [-10.306, -8.032, 8.426], [-9.803, -12.009, 8.472], [-6.008, -11.998, 8.566], [-5.91, -3.965, 8.511], [-1.988, -4.041, 8.54], [-6.043, -7.98, 8.585], [-8.224, -8.068, 9.356], [-7.867, -0.16, 9.522], [-7.946, -3.941, 9.764], [-3.942, -3.953, 10.009], [-7.88, -1.995, 11.36], [-3.639, -2.002, 11.598], [-4.105, -5.847, 11.646], [-5.957, -9.884, 11.722], [-8.755, -8.195, 11.802], [-10.7, -10.767, 11.824], [-7.558, -5.196, 11.838], [-0.883, 0.025, 12.052], [-1.65, -2.108, 13.576], [-3.683, -3.861, 13.713], [-5.783, -5.384, 13.762], [-6.683, -2.999, 13.723], [-5.059, -7.834, 13.78], [-4.343, -10.221, 13.871], [-10.247, -8.687, 13.904], [-6.513, -11.767, 13.812], [-7.435, -0.622, 13.862], [-7.317, -9.33, 13.877], [-2.789, -6.255, 13.848], [-4.65, -1.425, 13.931], [-7.988, -6.892, 13.951], [-9.294, -11.035, 14.004], [-8.886, -4.474, 13.961], [-4.387, -5.792, 15.858], [-3.633, -8.197, 15.91], [-5.221, -3.406, 15.862], [-3.091, -1.813, 15.848], [-0.988, -0.209, 15.888], [-5.775, -9.792, 15.922], [-8.169, -2.58, 15.862], [-6.512, -7.372, 15.912], [-10.843, -10.616, 15.961], [-7.327, -4.953, 15.902], [-8.698, -8.98, 15.964], [-6.062, -1.027, 15.949], [-2.308, -4.176, 15.911], [-7.885, -11.424, 15.964], [-9.484, -6.57, 15.969], [-6.705, -3.005, 18.034], [-8.817, -4.573, 18.043], [-2.953, -6.185, 18.035], [-9.368, -11.006, 18.068], [-7.518, -0.612, 18.034], [-1.636, -2.192, 18.013], [-3.758, -3.798, 18.007], [-5.873, -5.379, 18.016], [-8.007, -6.968, 18.04], [-10.151, -8.594, 18.048], [-4.301, -10.201, 18.038], [-6.436, -11.811, 18.031], [-4.565, -1.421, 18.036], [-5.079, -7.781, 18.016], [-7.216, -9.387, 18.043], [-8.177, -2.611, 20.158], [-2.292, -4.195, 20.154], [-4.414, -5.786, 20.156], [-10.831, -10.597, 20.134], [-0.968, -0.206, 20.139], [-3.105, -1.813, 20.141], [-5.231, -3.406, 20.155], [-7.353, -4.989, 20.16], [-9.479, -6.575, 20.156], [-3.609, -8.18, 20.141], [-5.752, -9.786, 20.136], [-7.898, -11.407, 20.138], [-6.039, -1.012, 20.144], [-6.54, -7.372, 20.14], [-8.68, -8.98, 20.148], [-1.654, -2.228, 22.263], [-3.76, -3.808, 22.282], [-5.886, -5.386, 22.283], [-4.274, -10.18, 22.219], [-6.443, -11.809, 22.224], [-4.575, -1.419, 22.257], [-6.709, -3.015, 22.292], [-8.83, -4.597, 22.317], [-2.941, -6.181, 22.298], [-5.071, -7.768, 22.262], [-7.207, -9.374, 22.231], [-9.374, -11.002, 22.218], [-7.504, -0.619, 22.227], [-7.998, -6.96, 22.267], [-10.147, -8.565, 22.233]]}, "structure_relaxed_in_r2scan": {"lattice_angstrom": [[-8.005, 0.0, 0.0], [-4.002, -12.007, 0.0], [5.12, 5.444, 39.888]], "species": ["V", "V", "V", "V", "V", "V", "V", "V", "V", "V", "V", "V", "V", "V", "V", "V", "V", "V", "V", "V", "V", "V", "V", "V", "V", "V", "V", "V", "V", "V", "Te", "Te", "Te", "Te", "Te", "Te", "Be", "Be", "Be", "Be", "Be", "Te", "Te", "Te", "Te", "Te", "Te", "Be", "Be", "Be", "Be", "Be", "Be", "Te", "Te", "Te", "Te", "Te", "Te", "Be", "Be", "Be", "Be", "Be", "Be", "Te", "Te", "Te", "Te", "Te", "Te", "Be", "Be", "Be", "Be", "Be", "Be", "Te", "Te", "Te", "Te", "Te", "Te", "Be", "Be", "Be", "Be", "Be", "Be", "Te", "Te", "Te", "Te", "Te", "Te", "Be", "Be", "Be", "Be", "Be", "Be", "Te", "Te", "Te", "Te", "Te", "Te", "Be", "Be", "Be", "Be", "Be", "Be", "Te", "Te", "Te", "Te", "Te", "Te", "Be", "Be", "Be", "Be", "Te", "Te", "Te", "Te", "Te", "Te", "Te", "Be", "V", "V", "V", "V", "V", "V", "V", "V", "V", "V", "V", "V", "V", "V", "V", "V", "V", "V", "V", "V", "V", "V", "V", "V", "V", "V", "V", "V", "V", "V", "V", "V", "V", "V", "V", "V", "V", "V", "V", "V", "V", "V", "V", "V", "V", "V", "V", "V", "V", "V", "V", "V", "V", "V", "V", "V", "V", "V", "V", "V", "V", "V", "V", "V", "V", "V", "V", "V", "V", "V", "V", "V", "V", "V", "V"], "cartesian_positions_angstrom": [[-6.079, -5.633, -15.759], [-1.676, -2.422, -15.701], [-6.771, -3.191, -15.667], [-8.993, -4.845, -15.649], [-3.863, -4.022, -15.676], [-3.126, -6.45, -15.634], [-9.455, -11.26, -15.506], [-10.356, -8.862, -15.54], [-4.643, -1.618, -15.61], [-8.21, -7.268, -15.547], [-7.579, -0.805, -15.523], [-5.288, -8.082, -15.468], [-6.522, -12.021, -15.448], [-4.43, -10.461, -15.445], [-7.396, -9.649, -15.448], [-4.733, -5.971, -13.882], [-3.042, -2.088, -13.818], [-8.228, -2.916, -13.706], [-7.42, -5.124, -13.735], [-10.902, -10.881, -13.554], [-8.928, -9.184, -13.588], [-5.286, -3.615, -13.585], [-2.393, -4.496, -13.566], [-6.864, -7.608, -13.392], [-9.724, -6.804, -13.5], [-3.78, -8.395, -13.43], [-0.945, -0.45, -13.396], [-8.065, -11.738, -13.409], [-6.071, -1.31, -13.429], [-5.925, -10.046, -13.399], [-3.653, -6.228, -11.555], [-7.986, -6.073, -11.387], [-4.168, -1.888, -11.405], [-4.078, -10.123, -11.285], [-7.841, -9.951, -11.288], [-8.051, -1.968, -11.238], [-2.071, -1.996, -9.853], [-9.968, -9.982, -9.869], [-9.91, -6.05, -9.856], [-6.079, -1.977, -9.765], [-5.971, -9.991, -9.685], [-6.016, -4.044, -8.601], [-5.965, -7.934, -8.548], [-2.036, -4.023, -8.52], [-10.005, -11.954, -8.467], [-2.034, -0.036, -8.437], [-9.986, -8.017, -8.466], [-4.096, -3.995, -7.116], [-7.945, -3.994, -7.131], [-7.904, -8.014, -7.092], [-4.057, -8.01, -7.076], [-4.007, -12.011, -7.022], [-8.024, -12.001, -7.005], [-8.002, -6.0, -5.686], [-8.007, -2.022, -5.667], [-4.003, -5.996, -5.677], [-4.005, -2.014, -5.659], [-8.005, -9.991, -5.65], [-3.999, -10.0, -5.656], [-6.004, -10.006, -4.245], [-6.004, -6.004, -4.245], [-10.006, -10.006, -4.245], [-2.001, -6.004, -4.245], [-2.001, -2.001, -4.245], [-6.004, -2.001, -4.245], [-6.004, -8.005, -2.83], [-6.004, -4.002, -2.83], [-10.006, -8.005, -2.83], [-2.001, -4.002, -2.83], [-2.001, 0.0, -2.83], [-6.004, 0.0, -2.83], [-4.002, -12.007, -1.415], [-4.002, -8.005, -1.415], [-8.005, -12.007, -1.415], [-8.005, -8.005, -1.415], [-8.005, -4.002, -1.415], [-4.002, -4.002, -1.415], [-4.002, -10.006, 0.0], [-4.002, -6.004, 0.0], [-8.005, -10.006, 0.0], [-8.005, -6.004, 0.0], [-8.005, -2.001, 0.0], [-4.002, -2.001, 0.0], [-6.004, -2.001, 1.415], [-10.006, -10.006, 1.415], [-2.001, -2.001, 1.415], [-6.004, -10.006, 1.415], [-6.004, -6.004, 1.415], [-2.001, -6.004, 1.415], [-6.004, 0.0, 2.83], [-10.006, -8.005, 2.83], [-2.001, 0.0, 2.83], [-6.004, -8.005, 2.83], [-6.004, -4.002, 2.83], [-2.001, -4.002, 2.83], [-4.002, -4.002, 4.245], [-8.005, -12.007, 4.245], [-8.005, -4.002, 4.245], [-4.002, -12.007, 4.245], [-4.002, -8.005, 4.245], [-8.005, -8.005, 4.245], [-3.959, -2.009, 5.66], [-8.007, -10.007, 5.647], [-7.98, -2.015, 5.667], [-4.036, -10.007, 5.639], [-4.016, -5.991, 5.666], [-8.004, -5.99, 5.667], [-10.034, -10.008, 7.019], [-10.01, -6.08, 7.057], [-5.955, -1.925, 7.057], [-1.962, -1.962, 7.095], [-6.019, -6.054, 7.1], [-6.019, -9.986, 7.093], [-10.286, -8.033, 8.451], [-9.818, -11.972, 8.475], [-6.065, -11.999, 8.521], [-5.891, -3.956, 8.524], [-1.963, -4.047, 8.559], [-6.009, -7.985, 8.584], [-8.189, -8.046, 9.352], [-7.923, -0.223, 9.35], [-7.92, -3.91, 9.798], [-3.916, -3.96, 10.014], [-7.786, -1.894, 11.344], [-3.532, -2.024, 11.617], [-4.109, -5.86, 11.666], [-5.982, -9.928, 11.779], [-8.719, -8.085, 11.819], [-10.586, -10.681, 11.968], [-7.541, -5.077, 11.94], [-0.785, 0.095, 12.146], [-1.568, -2.111, 13.58], [-3.643, -3.842, 13.704], [-5.743, -5.408, 13.826], [-6.575, -2.968, 13.736], [-5.047, -7.844, 13.8], [-4.32, -10.195, 13.965], [-10.145, -8.699, 13.954], [-6.445, -11.834, 13.902], [-7.387, -0.63, 13.905], [-7.306, -9.324, 13.942], [-2.777, -6.25, 13.867], [-4.577, -1.375, 13.927], [-7.926, -6.885, 13.991], [-9.284, -11.054, 14.174], [-8.872, -4.437, 14.056], [-4.347, -5.772, 15.867], [-3.596, -8.179, 15.911], [-5.182, -3.408, 15.836], [-3.064, -1.822, 15.884], [-0.945, -0.243, 15.922], [-5.741, -9.813, 15.985], [-8.117, -2.579, 15.861], [-6.467, -7.36, 15.912], [-10.83, -10.607, 16.039], [-7.279, -4.932, 15.912], [-8.648, -8.985, 16.005], [-6.002, -1.037, 15.984], [-2.283, -4.165, 15.921], [-7.823, -11.451, 16.06], [-9.428, -6.537, 15.948], [-6.659, -3.018, 18.028], [-8.781, -4.553, 18.017], [-2.888, -6.162, 18.009], [-9.338, -11.025, 18.098], [-7.503, -0.648, 18.028], [-1.608, -2.21, 17.993], [-3.721, -3.798, 17.951], [-5.831, -5.364, 17.974], [-7.94, -6.942, 18.008], [-10.112, -8.556, 18.021], [-4.252, -10.205, 18.051], [-6.394, -11.846, 18.046], [-4.55, -1.436, 18.038], [-5.03, -7.755, 17.978], [-7.164, -9.371, 18.032], [-8.147, -2.64, 20.153], [-2.258, -4.202, 20.132], [-4.364, -5.768, 20.114], [-10.786, -10.594, 20.126], [-0.939, -0.243, 20.133], [-3.086, -1.848, 20.126], [-5.198, -3.434, 20.128], [-7.315, -4.98, 20.125], [-9.426, -6.54, 20.125], [-3.546, -8.127, 20.096], [-5.704, -9.763, 20.117], [-7.873, -11.422, 20.148], [-6.019, -1.06, 20.13], [-6.491, -7.328, 20.093], [-8.63, -8.94, 20.11], [-1.606, -2.287, 22.231], [-3.746, -3.825, 22.254], [-5.829, -5.398, 22.254], [-4.229, -10.149, 22.122], [-6.399, -11.832, 22.178], [-4.538, -1.465, 22.233], [-6.668, -3.058, 22.279], [-8.787, -4.609, 22.313], [-2.892, -6.158, 22.271], [-5.019, -7.729, 22.212], [-7.178, -9.328, 22.17], [-9.323, -11.008, 22.144], [-7.472, -0.648, 22.17], [-7.972, -6.911, 22.225], [-10.073, -8.534, 22.165]]}}], "notes_on_the_results": {"notes": ["in cells 1, 2, 3 and 4 the two interfaces together are rich in the semiconductor's anions, as the search could choose among a face's endings and add atoms; a real contact with fewer to draw on could have another barrier", "at hole barriers under 0.00 eV the Fermi level is inside r²SCAN's own valence band, whose holes may hold the barrier up", "the search could add or remove atoms at the chemical potentials given, as if from a reservoir, and the interface energy includes what that gained; had the two crystals been their only source, with pure elements left over, the same cells would give 1.38 J/m², or less if those elements reacted in turn"]}, "run_times": ["structure search with the learned potential PET-MAD, 7 runs (103 to 206 atoms): 424 to 1,057 s each on 16 vCPUs (AMD EPYC, Intel Xeon).", "r²SCAN relaxation in our DFT code, 3 runs (126 to 168 atoms): 562 to 1,628 s each on 16 vCPUs (AMD EPYC, Intel Xeon).", "r²SCAN single point in our DFT code (164 atoms): 420 s on 60 vCPUs (AMD EPYC).", "r²SCAN single point in our DFT code (126 atoms): 161 s on 16 vCPUs (AMD EPYC).", "r²SCAN single point in our DFT code, 2 runs (168 to 206 atoms): 223 to 302 s each on 60 vCPUs (AMD EPYC, Intel Xeon).", "r²SCAN relaxation in our DFT code (206 atoms): 896 s on 60 vCPUs (Intel Xeon)."]}